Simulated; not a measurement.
{"formula": "Rb3CuPd2F9", "space_group": "C2/m", "property": "magnetic ground state among collinear orders", "method": {"name": "r²SCAN", "program": "dft", "known_error": "On insulators without a U in our tests, it told rightly whether a magnet has a net moment or is an antiferromagnet in 124 of 135, missed measured ordered moments by 0.4 μB on average, and gave an order to 9 of 22 that really have none. Its competing phases and elements may have used any of our builds. Put on one zero, their energies agreed within 0.13 meV per atom in nine of ten, but about one magnetic run in fifty ended in another state."}, "notes": ["The moments are spins alone, and a site's is that within a sphere whose radius is about 0.4 of its atom's shortest bond.", "A label such as F1 counts that element's sites, in the structure's order."], "caution": "Some of these results are doubtful; see the notes after them.", "values": {"magnetic_order": "antiferromagnetic", "kind_of_order_is_decided_in_this_method": true, "net_moment_μB_per_formula_unit": 0.0, "site_moments_μB": {"Cu": [0.71, -0.71], "Pd": [1.25, -1.25], "F1": [0.09, -0.09], "F3": [0.08, -0.08]}, "list_of_orders": [{"order": "spins opposed in all of the Cu–Pd pairs at 4.18 Å and all of the Pd–Pd pairs at 4.33 Å", "energy_meV_per_magnetic_atom": -111}, {"order": "the ground state's order (spins opposed in 2/3 of the Cu–Pd pairs at 4.18 Å and 2/3 of the Pd–Pd pairs at 4.33 Å)", "energy_meV_per_magnetic_atom": -97}, {"order": "spins opposed in half of the Cu–Pd pairs at 4.18 Å and all of the Pd–Pd pairs at 4.33 Å", "energy_meV_per_magnetic_atom": -74}, {"order": "Cu opposed to Pd (spins opposed in all of the Cu–Pd pairs at 4.18 Å and none of the Pd–Pd pairs at 4.33 Å) (0.5 μB on Cu)", "energy_meV_per_magnetic_atom": 0}]}, "structure": {"cell": {"a": 10.523, "b": 5.896, "c": 7.344, "beta": 92.24}, "sites": [["Rb", "2a", 0, 0, 0], ["Rb", "4i", 0.3313, 0, 0.667], ["Cu", "2c", 0, 0, 0.5], ["Pd", "4i", 0.3367, 0, 0.1748], ["F", "2b", 0, 0.5, 0], ["F", "4e", 0.25, 0.25, 0], ["F", "4i", 0.1732, 0, 0.3354], ["F", "8j", 0.0748, 0.2329, 0.6553]], "relaxed_in": "r²SCAN", "starting_structure": "a calculated one from the Alexandria database"}, "ground_state": {"method": "r²SCAN", "program": "dft", "energy_above_hull_meV_per_atom": 12}, "notes_on_the_results": {"notes": ["By their coarse meshes of k-points, the list's energies can be several meV off.", "The crystal's relaxation began in space group P-3m1 with 15 atoms in the primitive cell, and didn't keep that symmetry.", "Spins are opposed in all of the Cu–Pd pairs at 4.13 Å and in all of the Pd–Pd pairs at 4.27 Å. The spins form alternating (101) layers, 3.0 Å apart. The pairs that F bridges at over 140° are Cu–F–Pd at 4.13 Å (178°) and 4.35 Å (179°), 2/3 opposed; and Pd–F–Pd at 4.27 Å (180°) and 4.37 Å (180°), 2/3 opposed.", "This is the lowest state found from 11 collinear starts. The list's distances and energies, per Cu or Pd atom, are from rougher runs with fewer k-points, on the structure to which parallel spins first relaxed. With the two compared states relaxed and with the full k-points, this state lies 112 meV per Cu or Pd atom below the state that parallel spins led to. The order that is lowest in the list ends 40 meV per Cu or Pd atom above this one. It seems to lack the change of structure that this one has. So that difference may be no coupling of the spins, and the pattern of the opposed spins is in doubt. Some spins of a parallel start turned over by themselves, so there is no relaxed parallel state to compare with. The list leaves out further states, from −57 up. In the list, the states at −111, −74 and 0 are metals.", "The state that parallel spins led to gains 44 meV per Cu or Pd atom by a distortion that changes the crystal's symmetry, to which an opposed order led, and the comparison allows for that.", "Without a U, the gap in r²SCAN of a compound with moments on an open d shell can be several times too narrow."]}}